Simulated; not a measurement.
{"formula": "Ca2AlTiO5", "space_group": "Cc", "property": "relaxed structure and formation energy", "method": {"name": "r²SCAN+U (U = 1.4 eV on Ti)", "program": "dft", "known_error": "On oxides and halides with a U in our tests, it missed measured formation enthalpies by 0.03 eV per atom and volumes by 1% on average. Its competing phases and elements may have used any of our builds. Put on one zero, their energies agreed within 0.13 meV per atom in nine of ten, but about one magnetic run in fifty ended in another state."}, "notes": ["A learned potential took the relaxation's first steps, and DFT finished it. No distortion of lower symmetry was looked for, except any that an order of spins or orbitals brings, so the crystal may be unstable against one.", "The hull is built from a list of measured and predicted phases of these elements, in the same method. Most of those were relaxed by a learned potential and then loosely by DFT, which in a few left the potential's cell as it was.", "The energies of the metals with a U, and of O₂, F₂ and Cl₂, each have a shift that is fitted to measured formation enthalpies.", "A label such as Ca1 counts that element's sites, in the structure's order.", "The formation energy is relative to fcc Ca, fcc Al, Ti's fitted energy and O₂'s fitted energy.", "In our tests on six oxides and oxyhalides of Ti or V with one d electron, the gap in r²SCAN with a U was 0.1 to 0.7 eV too narrow in three, but about 0.8 too wide in the three whose measured gaps are only 0.1 to 0.2 eV.", "r²SCAN+U can choose the wrong magnetic order, or give one to a crystal that really has none.", "A U can give moments to a compound with one d electron that really has none, as it does the metal SrVO₃, and VO₂, whose ions really pair.", "With a U, an order of the d orbitals can distort a crystal far more than it really does."], "caution": "Some of these results are doubtful; see the notes after them.", "values": {"formation_energy_eV_per_atom": -3.324, "energy_above_hull_meV_per_atom": 13, "band_gap_eV": 1.11, "gap_is_direct": false, "least_direct_gap_eV": 1.17, "density_g_per_cm3": 3.5, "volume_Å3_per_atom": 12.4, "magnetic_order": "ferromagnetic", "kind_of_order_is_decided_in_this_method": false, "net_moment_μB_per_formula_unit": 1.0, "dimensions_of_bonding": 3, "is_polar": true, "nearest_neighbours_Å": {"Al–O": 1.74, "Ti–O": 1.94, "Ca–O": 2.3}, "neighbours": {"Ca1": "8 O at 2.30 to 3.04 Å [1 more O at 3.47 Å]", "Ca2": "6 O at 2.30 to 2.63 Å [1 more O at 2.99 Å]", "Al": "4 O (2 at 1.74, 1 at 1.80 and 1 at 1.81 Å) [AlO₄ tetrahedron, angles 104 to 118°]", "Ti": "6 O at 1.94 to 2.19 Å [TiO₆ octahedron, uneven bonds, angles 87 to 93°]", "O1": "2 Ti at 1.94 and 2.06 Å (157° apart) and 3 Ca (1 at 2.33, 1 at 2.41 and 1 at 2.65 Å)", "O2": "2 Ti at 1.95 and 2.07 Å (157° apart) and 4 Ca at 2.36 to 2.93 Å", "O3": "1 Al at 1.74 Å, 1 Ti at 2.19 Å and 2 Ca at 2.30 and 2.43 Å", "O4": "2 Al at 1.80 and 1.81 Å (140° apart) and 2 Ca at 2.38 and 2.40 Å", "O5": "1 Al at 1.74 Å, 1 Ti at 2.17 Å and 3 Ca (1 at 2.30, 1 at 2.53 and 1 at 3.04 Å)"}, "shortest_distances_of_other_pairs_Å": {"Ca–Ti": 3.03, "Ca–Al": 3.11, "Ca–Ca": 3.31, "Al–Al": 3.39, "Al–Ti": 3.62, "Ti–Ti": 3.92}, "lowest_mixture_of_other_formulas": [{"formula": "Ca2Al2O5", "space_group": "Ima2", "share_of_atoms": 0.5, "formation_energy_eV_per_atom": -3.39, "structure_is_from": "the Materials Project"}, {"formula": "CaTi2O4", "space_group": "Cmcm", "share_of_atoms": 0.389, "formation_energy_eV_per_atom": -3.281, "structure_is_from": "the Materials Project"}, {"formula": "CaO", "space_group": "Fm-3m", "share_of_atoms": 0.111, "formation_energy_eV_per_atom": -3.293, "structure_is_from": "the Materials Project"}], "energy_above_that_mixture_meV_per_atom": 13}, "structure": {"cell": {"a": 15.404, "b": 5.653, "c": 5.456, "beta": 110.07}, "sites": [["Ca", "4a", 0, 0.2209, 0], ["Ca", "4a", 0.2263, 0.2754, 0.1593], ["Al", "4a", 0.3606, 0.1781, 0.7855], ["Ti", "4a", 0.1122, 0.2511, 0.5827], ["O", "4a", 0.0934, 0.4577, 0.8444], ["O", "4a", 0.1308, 0.0429, 0.3212], ["O", "4a", 0.2598, 0.332, 0.7597], ["O", "4a", 0.359, 0.0871, 0.4656], ["O", "4a", 0.4654, 0.3267, 0.9189]], "relaxed_in": "r²SCAN+U (U = 1.4 eV on Ti)", "before_relaxation": {"source": "a calculated one from the Materials Project", "space_group": "Ima2", "cell": {"a": 14.499, "b": 5.72, "c": 5.43}, "sites": [["Ca", "8c", 0.1104, 0.0336, 0], ["Al", "4b", 0.25, 0.5766, 0.0281], ["Ti", "4a", 0, 0, 0.4878], ["O", "4b", 0.25, 0.6494, 0.3565], ["O", "8c", 0.0129, 0.7437, 0.2439], ["O", "8c", 0.1473, 0.072, 0.4615]]}}, "notes_on_the_results": {"notes": ["The crystal's relaxation began in space group Ima2 with 18 atoms in the primitive cell, and didn't keep that symmetry.", "Through its 8 O, Ca1 shares faces with 3 Ca and 3 Ti, edges with 1 Al and 1 Ti, and corners with 8 Ca and 3 Al. Through its 6 O, Ca2 shares faces with 1 Ca and 1 Ti, edges with 2 Ti, and corners with 8 Ca (Ca–O–Ca 104 to 175°), 4 Al and 1 Ti. Through its 4 O, Al shares an edge with 1 Ca, and corners with 7 Ca, 2 Al (Al–O–Al 140°) and 2 Ti. Through its 6 O, Ti shares faces with 4 Ca, edges with 3 Ca, and corners with 1 Ca, 2 Al and 4 Ti (Ti–O–Ti 157°).", "No other structure of this formula was found to lie lower.", "The magnetic order is undecided, since the lowest states are too close to rank with confidence.", "Occupations of the d shells' natural orbitals, out of 1 for each spin, with U = 1.4 eV on Ti: Ti, majority 0.96, 0.26, 0.18, 0.17, 0.13 and minority 0.23, 0.18, 0.12, 0.11, 0.07.", "The electrons with a U may settle in several states, and this is the lowest that a search found in this cell. The orbitals with a U have less symmetry than the starting structure, and the atoms were free to follow.", "The band gap is indirect, from a point near k = (1.17, 0, −0.33) to Γ. Both edges of the gap belong to the majority spin. The least direct gap within one spin lies at Γ. Here k is in the reciprocal axes of the conventional cell."]}, "run_times": {"relaxation_and_ground_state": ["The learned potential PET-MAD, first guess at the structure, which DFT may not use (18 atoms): 13 s on 4 vCPUs (AMD EPYC).", "r²SCAN+U single point (18 atoms, 48 k-points, spin-polarised): 68 s on 4 vCPUs (AMD EPYC).", "r²SCAN+U search for the lowest filling of the orbitals, 3 runs (18 atoms, 15 k-points, spin-polarised, light settings): 24 s to 5.1 min each on 4 vCPUs (AMD EPYC), summing to 6.5 min.", "r²SCAN+U single point, 11 runs (18 atoms): from 15 s (48 k-points, light settings) to 50 s (64 k-points, spin-polarised, light settings) on 4 vCPUs (AMD EPYC), summing to 6.5 min.", "r²SCAN+U single point, 13 runs (spin-polarised): from 13 s (18 atoms, 48 k-points, light settings) to 4.8 min (72 atoms, 72 k-points) on 16 vCPUs (AMD EPYC), summing to 12 min.", "r²SCAN+U relaxation, 2 runs (18 atoms, spin-polarised): 14 s (48 k-points, 3 steps) and 1.9 min (120 k-points, 11 steps) on 16 vCPUs (AMD EPYC).", "r²SCAN+U single point with band energies, 2 runs (18 atoms, 288 k-points, spin-polarised): 42 s (bands at 52 k-points) and 47 s (bands at 105 k-points) on 16 vCPUs (AMD EPYC).", "Together these used 5.1 vCPU-hours."]}}